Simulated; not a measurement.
{"formula": "KGaI2", "space_group": "Cm", "property": "spin–orbit splittings at the band edges", "method": {"name": "r²SCAN with spin–orbit coupling", "program": "dft", "known_error": "In our tests on 11 semiconductors with no atom heavier than tellurium, r²SCAN's split-off energies were typically 5% under the measured ones (in Carrier and Wei, arXiv:cond-mat/0403409), while its gaps are usually too narrow, and its spin splittings have had only one test against measurement (Sakano et al., arXiv:1205.3005)."}, "notes": ["The bands, and so the gap, were made self-consistent with spin–orbit coupling, with no atom moved.", "Coordinates of k are in the reciprocal axes of the conventional cell.", "The remaining notes are on the crystal's structure and ground state.", "The gap of a halide in r²SCAN+rVV10 is typically 25 to 35% too narrow, by our tests."], "structure": {"cell": {"a": 6.786, "b": 6.767, "c": 6.822, "beta": 86.66}, "sites": [["K", "2a", 0, 0, 0], ["Ga", "2a", 0.5216, 0, 0.4959], ["I", "2a", 0.0532, 0, 0.4954], ["I", "2a", 0.5042, 0, 0.9453]], "relaxed_in": "r²SCAN+rVV10", "starting_structure": "a calculated one from the Alexandria database"}, "values": {"r²SCAN_gap_without_the_coupling_eV": 2.21, "r²SCAN_gap_with_the_coupling_eV": 2.15, "valence_top_at": "near k = (0.48, 0.49, 0.49)", "conduction_bottom_at": "zone-boundary point k = (0.5, 0.5, 0.5)", "valence_spin_splitting_meV": 16, "valence_spin_splitting_coefficient_α_eV_Å": 0.36, "conduction_spin_splitting_meV": 0, "conduction_spin_splitting_coefficient_α_eV_Å": 0.14}, "ground_state": {"method": "r²SCAN+rVV10", "program": "dft", "energy_above_hull_meV_per_atom": 109, "magnetic_order": "none"}, "notes_on_the_results": {"notes": ["Without the coupling, neither edge is a threefold level that lies clear of the other bands, so no split-off energy is given.", "Spins at the valence edge: the band's two branches lie 16 meV apart. The edge lies 0.023 Å⁻¹ from the zone-boundary point k = (0.5, 0.5, 0.5), where time reversal makes them meet, and 3.0 meV higher than the band there. Near that point they part by 2αk, with a linear coefficient α of 0.36 eV Å roughly along [3 0 1], 0.24 roughly along [0 2 1], and 0.09 at right angles to both. The spins mix Rashba's pattern with Dresselhaus's. Their component along any one axis makes up at most 66% of their squared length, with each direction of k weighted by its splitting squared. The points that are equivalent to it, or nearly, have other axes, and over them all the share is 41%. Rashba's pattern makes up 55% of the spins' squared length, with the same weights.", "Spins at the conduction edge: the band's two branches lie within 1 meV of each other. Near the zone-boundary point k = (0.5, 0.5, 0.5) they part by 2αk, with a linear coefficient α of 0.14 eV Å along [2 −1 0], 0.07 roughly along [0 1 3], and next to nothing at right angles to both. The spins mix Rashba's pattern with Dresselhaus's. Their component along any one axis makes up at most 82% of their squared length, with each direction of k weighted by its splitting squared. Rashba's pattern makes up 16% of the spins' squared length, with the same weights."]}, "run_times": {"this_property": ["r²SCAN single point, 2 runs (4 atoms): 9 s (64 k-points) and 18 s (256 k-points) on 4 vCPUs (Intel Xeon).", "r²SCAN single point with band energies, 2 runs (4 atoms, 64 k-points): 11 s (bands at 24 k-points) and 27 s (bands at 129 k-points) on 4 vCPUs (Intel Xeon).", "r²SCAN+SOC single point with band energies (4 atoms, 64 k-points, with a search for the band edges over many further k-points): 29 s on 16 vCPUs (Intel Xeon).", "Together these used 12 vCPU-minutes."]}}